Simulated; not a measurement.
{"formula": "Mg2NbPd8", "space_group": "C2/m", "property": "relaxed structure and formation energy", "method": {"name": "r²SCAN", "program": "dft", "known_error": "On alloys and other crystals with few anions or none in our tests, it missed measured formation enthalpies by 0.05 eV per atom and volumes by 1.5% on average. Its competing phases and elements may have used any of our builds. Put on one zero, their energies agreed within 0.13 meV per atom in nine of ten, but about one magnetic run in fifty ended in another state."}, "notes": ["A learned potential took the relaxation's first steps, and DFT finished it. No distortion of lower symmetry was looked for, except any that an order of spins or orbitals brings, so the crystal may be unstable against one.", "The hull is built from a list of measured and predicted phases of these elements, in the same method. Most of those were relaxed by a learned potential and then loosely by DFT, which in a few left the potential's cell as it was.", "In our tests the cohesive energies of 22 transition metals missed by 0.4 eV per atom on average, and a compound carries its elements' errors in proportion.", "The states at the Fermi level are averaged over about 0.1 eV.", "A label such as Pd1 counts that element's sites, in the structure's order.", "The formation energy is relative to hcp Mg, bcc Nb and fcc Pd (ferromagnetic in r²SCAN, unlike the real metal; the moments lower that metal by about 10 meV per Pd atom).", "Our list of phases has no other structure of this formula, so none was compared."], "values": {"formation_energy_eV_per_atom": -0.468, "energy_above_hull_meV_per_atom": 73, "cohesive_energy_eV_per_atom": 4.35, "band_gap_eV": 0.0, "states_at_fermi_level_per_eV_per_atom": 0.56, "unenhanced_sommerfeld_coefficient_mJ_per_K2_per_mol_of_atoms": 1.33, "density_g_per_cm3": 9.76, "volume_Å3_per_atom": 15.35, "magnetic_order": "none", "dimensions_of_bonding": 3, "is_polar": false, "nearest_neighbours_Å": {"Mg–Pd": 2.67, "Nb–Pd": 2.72, "Pd–Pd": 2.74}, "neighbours": {"Mg": "10 Pd at 2.67 to 2.86 Å and 2 Mg at 3.01 Å [cuboctahedron]", "Nb": "12 Pd (2 at 2.72, 2 at 2.75 and 8 at 2.79 Å) [cuboctahedron]", "Pd1": "3 Mg (2 at 2.74 and 1 at 2.86 Å), 1 Nb at 2.75 Å and 8 Pd at 2.77 to 2.89 Å [cuboctahedron]", "Pd2": "3 Mg (1 at 2.67 and 2 at 2.77 Å), 1 Nb at 2.72 Å and 8 Pd at 2.76 to 2.82 Å [cuboctahedron]", "Pd3": "7 Pd at 2.74 to 2.82 Å, 2 Nb at 2.79 Å and 3 Mg (2 at 2.81 and 1 at 2.84 Å) [cuboctahedron]", "Pd4": "1 Mg at 2.71 Å, 9 Pd at 2.74 to 2.88 Å and 2 Nb at 2.79 Å [cuboctahedron]"}, "shortest_distances_of_other_pairs_Å": {"Mg–Nb": 3.92, "Nb–Nb": 3.99}, "lowest_mixture_of_other_formulas": [{"formula": "MgNbPd6", "space_group": "P4/mmm", "share_of_atoms": 0.727, "formation_energy_eV_per_atom": -0.523, "structure_is_by_analogy": true}, {"formula": "MgPd2", "space_group": "Pnma", "share_of_atoms": 0.273, "formation_energy_eV_per_atom": -0.587, "structure_is_from": "the Materials Project"}], "energy_above_that_mixture_meV_per_atom": 73}, "structure": {"cell": {"a": 14.122, "b": 3.993, "c": 6.246, "beta": 106.46}, "sites": [["Mg", "4i", 0.2789, 0, 0.3492], ["Nb", "2a", 0, 0, 0], ["Pd", "4i", 0.0937, 0, 0.4501], ["Pd", "4i", 0.179, 0, 0.9163], ["Pd", "4i", 0.3627, 0, 0.8199], ["Pd", "4i", 0.4586, 0, 0.272]], "relaxed_in": "r²SCAN", "before_relaxation": {"source": "a calculated one from the Alexandria database", "space_group": "C2/m", "cell": {"a": 14.251, "b": 4.032, "c": 6.307, "beta": 106.67}, "sites": [["Mg", "4i", 0.2789, 0, 0.3493], ["Nb", "2a", 0, 0, 0], ["Pd", "4i", 0.094, 0, 0.451], ["Pd", "4i", 0.1792, 0, 0.9162], ["Pd", "4i", 0.3625, 0, 0.8191], ["Pd", "4i", 0.4586, 0, 0.272]]}}, "notes_on_the_results": {"notes": ["No lower state came from starting with parallel or opposed spins."]}, "run_times": {"relaxation_and_ground_state": ["The learned potential PET-MAD, first guess at the structure, which DFT may not use (11 atoms): 14 s on 4 vCPUs (Intel Xeon).", "r²SCAN single point, 5 runs (11 atoms): from 16 s (200 k-points, light settings) to 30 s (240 k-points, light settings) on 4 vCPUs (Intel Xeon), summing to 2.1 min.", "r²SCAN single point, 8 runs: from 6 s (11 atoms, 200 k-points, spin-polarised, light settings) to 69 s (22 atoms, 144 k-points, spin-polarised, light settings) on 16 vCPUs, summing to 4.1 min.", "r²SCAN relaxation (11 atoms, 243 k-points, 5 steps): 14 s on 16 vCPUs (Intel Xeon).", "r²SCAN single point with band energies (11 atoms, 315 k-points, bands at 404 k-points): 32 s on 16 vCPUs (Intel Xeon).", "Together these used 87 vCPU-minutes."]}}